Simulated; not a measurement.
{"formula": "VFeCo4Ga2", "space_group": "R-3m", "property": "orbital make-up of the electronic states", "method": {"name": "r²SCAN, with Löwdin's projections of the states", "program": "our DFT code", "known_error": "In our tests on 61 crystals, our DFT code and VASP agreed within 0.05 eV on a centre and 1 point on a share nine times in ten, but another choice of orbitals often changes a share by 10 to 60% of itself, and typically moves a centre by 0.1 eV, or by 0.3 for an early metal's d and 0.7 for a metal's p."}, "notes": ["Our DFT code projects the states on free atoms' orbitals, made orthogonal by Löwdin's method, and our own script averages over energy, so counts and shares are approximate.", "A shell's centre is the mean energy of the middle 80% of its filled states, over all its element's atoms, and its marks are the means around their 10% and 90% points. Its count includes its share of the bonds, so a formally empty shell has one too.", "Energies are from the Fermi level, and states are counted down to −12 eV, or −17 for V 3d, Ga 4s and Ga 4p. A shell may have gaps between its marks, so its centre is a mean and needn't be a level. Weight in a distant band can pull a mark far out, and the centre too.", "Densities of states are of both spins, and are converged to about 5%, except beside narrow peaks and in dips. Those at the Fermi level are averaged over about 0.1 eV, so beside a steep edge they take in its tail.", "The rest of the states lies in shells that aren't named, such as most elements' outer s, or in no orbital, as between the atoms. Most metals' empty p shells aren't projected on, so their neighbours' counts and shares take in part of that weight.", "The remaining notes are on the crystal's structure and ground state.", "r²SCAN puts the magnetic metals Cr, Fe and Co too low in energy beside many of their compounds, so one that has been made can seem unstable, most of all where that element is among its competing phases.", "r²SCAN can give a metal moments that are too large, or that the real one lacks, and can choose the wrong order."], "caution": "The crystal's structure or ground state is in some doubt; see the notes after the results.", "structure": {"cell": {"a": 4.047, "c": 19.727}, "sites": [["V", "3a", 0, 0, 0], ["Fe", "3b", 0, 0, 0.5], ["Co", "6c", 0, 0, 0.1242], ["Co", "6c", 0, 0, 0.3727], ["Ga", "6c", 0, 0, 0.2496]], "relaxed_in": "r²SCAN", "starting_structure": "a calculated one from the Materials Project"}, "values": {"filled_shells": {"V 3d": {"electrons_per_atom": 3.9, "centre_eV": -2.66, "lower_mark_eV": -5.1, "upper_mark_eV": -0.9}, "Fe 3d": {"electrons_per_atom": 6.6, "centre_eV": -3.51, "lower_mark_eV": -5.3, "upper_mark_eV": -1.8}, "Co 3d": {"electrons_per_atom": 7.9, "centre_eV": -2.52, "lower_mark_eV": -4.4, "upper_mark_eV": -1.1}, "Ga 4s": {"electrons_per_atom": 1.2, "centre_eV": -8.05, "lower_mark_eV": -9.8, "upper_mark_eV": -3.9}, "Ga 4p": {"electrons_per_atom": 2.8, "centre_eV": -4.1, "lower_mark_eV": -6.7, "upper_mark_eV": -1.3}}, "states_at_the_fermi_level_per_eV_per_atom": 0.25, "mean_states_per_eV_per_atom_in_ranges_from_the_fermi_level": {"−1.5 to 0 eV": 0.73, "−0.3 to 0 eV": 0.16, "0 to 0.3 eV": 0.25, "0 to 1.5 eV": 1.06}, "shares_at_the_fermi_level_percent": {"Co 3d": 40, "V 3d": 28, "Ga 4p": 15, "Fe 3d": 4, "Ga 4s": 4, "the rest": 9}, "states_at_the_fermi_level_per_eV_per_atom_of_its_element": {"V 3d": 0.55, "Fe 3d": 0.085, "Co 3d": 0.2, "Ga 4s": 0.036, "Ga 4p": 0.15}}, "ground_state": {"method": "r²SCAN", "program": "our DFT code", "energy_above_hull_meV_per_atom": 7, "magnetic_order": "antiferromagnetic", "kind_of_order_is_decided_in_this_method": false}, "notes_on_the_results": {"notes": ["Within 1.5 eV of the Fermi level the density of states, per eV and atom and averaged over about 0.1 eV, is highest (2.05) at +1.05 eV. Within 1.5 eV of the Fermi level it is lowest (0.12) at −0.20 eV.", "The remaining notes are on the crystal's structure and ground state.", "The magnetic order is undecided, since the lowest states are too close to rank with confidence."]}, "run_times": {"this_property": ["Our DFT code, r²SCAN single point with density of states (16 atoms, 10×10×10 k-mesh, 19×19×19 k-mesh for the density of states, spin-polarised): 8.0 min on 16 vCPUs (AMD EPYC)."]}}